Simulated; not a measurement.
{"formula": "PdSnSe", "space_group": "P2_13", "property": "orbital make-up of the electronic states", "method": {"name": "r²SCAN, with Löwdin's projections of the states", "program": "our DFT code", "known_error": "In our tests on 61 crystals, our DFT code and VASP agreed within 0.05 eV on a centre and 1 point on a share nine times in ten, but another choice of orbitals often changes a share by 10 to 60% of itself, and typically moves a centre by 0.1 eV, or by 0.3 for an early metal's d and 0.7 for a metal's p."}, "notes": ["Our DFT code projects the states on free atoms' orbitals, made orthogonal by Löwdin's method, and our own script averages over energy, so counts and shares are approximate.", "A shell's centre is the mean energy of the middle 80% of its filled states, over all its element's atoms, and its marks are the means around their 10% and 90% points. Its count includes its share of the bonds, so a formally empty shell has one too.", "Energies are from the Fermi level, and states are counted down to −12 eV, or −17 for Sn 5s, Sn 5p and Se 4p. A shell may have gaps between its marks, so its centre is a mean and needn't be a level. Weight in a distant band can pull a mark far out, and the centre too.", "Densities of states are of both spins, and are converged to about 5%, except beside narrow peaks and in dips. Those at the Fermi level are averaged over about 0.1 eV, so beside a steep edge they take in its tail.", "The rest of the states lies in shells that aren't named, such as most elements' outer s, or in no orbital, as between the atoms. Most metals' empty p shells aren't projected on, so their neighbours' counts and shares take in part of that weight.", "These states are calculated without spin–orbit coupling, which would split Se 4p and Sn 5p."], "caution": "The crystal's structure or ground state is in some doubt; see the notes after the results.", "structure": {"cell": {"a": 6.331}, "sites": [["Pd", "4a", 0.0043, 0.0043, 0.0043], ["Sn", "4a", 0.3807, 0.3807, 0.3807], ["Se", "4a", 0.6249, 0.6249, 0.6249]], "relaxed_in": "r²SCAN", "starting_structure": "a calculated one, made by putting other elements into a structure from the Materials Project or the Crystallography Open Database and relaxing it with the learned potential PET-OMat"}, "values": {"filled_shells": {"Pd 4d": {"electrons_per_atom": 9.1, "centre_eV": -3.34, "lower_mark_eV": -5.0, "upper_mark_eV": -2.0}, "Sn 5s": {"electrons_per_atom": 1.5, "centre_eV": -6.94, "lower_mark_eV": -8.5, "upper_mark_eV": -2.6}, "Sn 5p": {"electrons_per_atom": 2.2, "centre_eV": -3.01, "lower_mark_eV": null, "upper_mark_eV": -0.6}, "Se 4p": {"electrons_per_atom": 4.5, "centre_eV": -3.29, "lower_mark_eV": -6.0, "upper_mark_eV": -0.7}}, "states_at_the_fermi_level_per_eV_per_atom": 0.12, "mean_states_per_eV_per_atom_in_ranges_from_the_fermi_level": {"−1.5 to 0 eV": 0.53, "−0.3 to 0 eV": 0.36, "0 to 0.3 eV": 0.078, "0 to 1.5 eV": 0.24}, "shares_at_the_fermi_level_percent": {"Se 4p": 42, "Sn 5p": 23, "Pd 4d": 21, "Sn 5s": 6, "the rest": 7}, "states_at_the_fermi_level_per_eV_per_atom_of_its_element": {"Pd 4d": 0.074, "Sn 5s": 0.023, "Sn 5p": 0.083, "Se 4p": 0.15}}, "ground_state": {"method": "r²SCAN", "program": "our DFT code", "energy_above_hull_meV_per_atom": 10, "magnetic_order": "none"}, "notes_on_the_results": {"notes": ["Part of Sn 5p lies far down, among the s bands, which pull its lower mark down to −8.2 eV, so that isn't given as a value.", "Within 1.5 eV of the Fermi level the density of states, per eV and atom and averaged over about 0.1 eV, is highest (0.94) at the lower end of that range. Within 1.5 eV of the Fermi level it is lowest (0.071) at +0.10 eV.", "The remaining notes are on the crystal's structure and ground state.", "The crystal lies 10 meV per atom above another structure of this formula, one from our own calculations in space group Pca2_1.", "The ground state's bands, in r²SCAN, touch or overlap only slightly, and that functional can close a real gap."]}, "run_times": {"this_property": ["Our DFT code, r²SCAN single point with density of states (12 atoms, 6×6×6 k-mesh, 11×11×11 k-mesh for the density of states): 25 s on 16 vCPUs (Intel Xeon)."]}}